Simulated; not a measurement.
{"formula": "Mg2CrTaO6", "space_group": "P2_1/m", "property": "electric field gradients and quadrupole couplings", "method": {"name": "r²SCAN+U (U = 1 eV on Cr)", "program": "dft", "known_error": "In our tests on 74 crystals, none a known magnet or with a U, 83 quadrupole couplings lay typically 10% from the measured ones, but small ones can be far off, and in four salts with nearly degenerate d orbitals Fe's Mössbauer splittings were mostly 1.6 to 3 times too large."}, "notes": ["The gradients are for atoms at rest. Vzz is the tensor's principal value of largest size. A coupling is the size of eQVzz/h, for the isotope's tabulated quadrupole moment Q (Stone, IAEA, INDC(NDS)-0833, 2021). A site's number counts its element's sites in the structure's order.", "Spin–orbit coupling is left out, which can move the gradients at and beside Ta. In our tests it moved some heavy elements' by next to nothing, and Bi's in Bi₂Se₃ by over half.", "The gradients are those of the magnetic state, whose order, uneven filling of the orbitals or slight distortion can give a site a gradient or an asymmetry that the structure's symmetry forbids. Where it makes a site's atoms differ, the largest is given. An NQR line leaves out the hyperfine field of that order, which would split it.", "The remaining notes are on the crystal's structure and ground state.", "In our tests on oxides, the gap in r²SCAN with a U missed measured ones by 0.5 eV on average, and was about as often too wide as too narrow.", "r²SCAN+U can choose the wrong magnetic order, or give one to a crystal that really has none."], "structure": {"cell": {"a": 5.109, "b": 7.505, "c": 5.321, "beta": 90.26}, "sites": [["Mg", "2e", 0.0126, 0.25, 0.4315], ["Mg", "2e", 0.4978, 0.25, 0.9592], ["Cr", "2a", 0, 0, 0], ["Ta", "2d", 0.5, 0, 0.5], ["O", "2e", 0.6313, 0.25, 0.5623], ["O", "2e", 0.8724, 0.25, 0.069], ["O", "4f", 0.1825, 0.067, 0.6822], ["O", "4f", 0.3227, 0.0675, 0.1876]], "relaxed_in": "r²SCAN+U (U = 1 eV on Cr)", "starting_structure": "a calculated one from the Alexandria database"}, "values": {"sites": {"Mg1": {"Vzz_1e21_V_per_m2": -2.44, "asymmetry": 0.17, "Vzz_axis": "towards a neighbouring O", "isotope": "25Mg", "quadrupole_coupling_size_MHz": 11.7, "highest_NQR_line_MHz": 3.5}, "Mg2": {"Vzz_1e21_V_per_m2": -1.53, "asymmetry": 0.22, "Vzz_axis": "at 40° to its shortest bond (to O)", "isotope": "25Mg", "quadrupole_coupling_size_MHz": 7.35, "highest_NQR_line_MHz": 2.18}, "Cr": {"Vzz_1e21_V_per_m2": -1.44, "asymmetry": 0.24, "isotope": "53Cr", "quadrupole_coupling_size_MHz": 5.23, "highest_NQR_line_MHz": 2.64}, "Ta": {"Vzz_1e21_V_per_m2": 27.4, "asymmetry": 0.1, "isotope": "181Ta", "quadrupole_coupling_size_MHz": 2100, "highest_NQR_line_MHz": 450}, "O1": {"Vzz_1e21_V_per_m2": 2.19, "asymmetry": 0.69, "isotope": "17O", "quadrupole_coupling_size_MHz": 1.35, "highest_NQR_line_MHz": 0.377}, "O2": {"Vzz_1e21_V_per_m2": 5.18, "asymmetry": 0.29, "isotope": "17O", "quadrupole_coupling_size_MHz": 3.21, "highest_NQR_line_MHz": 0.946}, "O3": {"Vzz_1e21_V_per_m2": 2.72, "asymmetry": 0.7, "isotope": "17O", "quadrupole_coupling_size_MHz": 1.69, "highest_NQR_line_MHz": 0.469}, "O4": {"Vzz_1e21_V_per_m2": 2.75, "asymmetry": 0.26, "isotope": "17O", "quadrupole_coupling_size_MHz": 1.7, "highest_NQR_line_MHz": 0.504}}}, "ground_state": {"method": "r²SCAN+U", "program": "dft", "energy_above_hull_meV_per_atom": 101, "magnetic_order": "antiferromagnetic"}, "run_times": {"this_property": ["r²SCAN+U single point with electric field gradients (40 atoms, 96 k-points, spin-polarised): 56 s on 16 vCPUs (AMD EPYC)."]}}